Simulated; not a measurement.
{"formula": "Ni3Si", "space_group": "Pmmn", "property": "electric field gradients and quadrupole couplings", "method": {"name": "r²SCAN", "program": "our DFT code", "known_error": "In our tests on 74 crystals, 83 quadrupole couplings of various elements lay typically 10% from the measured ones, and within 25% four times in five, though small ones can be far off."}, "notes": ["The gradients are for atoms at rest. Vzz is the tensor's principal value of largest size. A coupling is the size of eQVzz/h, for the isotope's tabulated quadrupole moment Q (Stone, IAEA, INDC(NDS)-0833, 2021). A site's number counts its element's sites in the structure's order."], "caution": "Some of these results are doubtful; see the notes after them.", "values": {"sites": {"Ni1": {"Vzz_1e21_V_per_m2": -1.65, "asymmetry": 0.76, "Vzz_axis": "along c", "isotope": "61Ni", "quadrupole_coupling_size_MHz": 6.48, "highest_NQR_line_MHz": 3.54}, "Ni2": {"Vzz_1e21_V_per_m2": 1.3, "asymmetry": 0.93, "Vzz_axis": "along its bonds to Ni and Si", "isotope": "61Ni", "quadrupole_coupling_size_MHz": 5.1, "highest_NQR_line_MHz": 2.89}, "Si": {"Vzz_1e21_V_per_m2": 0.4, "asymmetry": 0.8}}}, "structure": {"origin_choice": 2, "cell": {"a": 3.969, "b": 4.981, "c": 4.216}, "sites": [["Ni", "2a", 0.25, 0.25, 0.1731], ["Ni", "4e", 0.25, 0.5009, 0.6792], ["Si", "2b", 0.25, 0.75, 0.1863]], "relaxed_in": "r²SCAN", "starting_structure": "a calculated one from the Alexandria database"}, "ground_state": {"method": "r²SCAN", "program": "our DFT code", "energy_above_hull_meV_per_atom": 34, "magnetic_order": "none"}, "notes_on_the_results": {"notes": ["By Löwdin's projections, Ni1's d orbitals hold 8.90 electrons, and dxy + dx²−y² − (dxz + dyz)/2 − dz² is −0.03, with z along the axis of Vzz; Ni2's d orbitals hold 8.90 electrons, and dxy + dx²−y² − (dxz + dyz)/2 − dz² is +0.02, with z along the axis of Vzz. These counts move charge from anions to cations, so they compare only between sites with like neighbours, and to about 0.03 electron. A positive imbalance makes Vzz more positive, but uneven p orbitals, which aren't counted, often outweigh it.", "The gradient at Ni1 and Ni2 is less sure than the known error says. In our repeats of gradients over 0.3 × 10²¹ V/m² that passed our other checks, our DFT code's and VASP's sizes differed by over a quarter at 17 of 48 sites of Ni and 12 of 44 of Ir, against 4% of all others.", "At Si, a coarser mesh of k-points may change the gradient by up to a quarter, or by 0.04 × 10²¹ V/m² where it is small.", "Where the asymmetry is near 1, Vzz's sign and axis say little.", "The remaining notes are on the crystal's structure and ground state.", "The crystal lies 34 meV per atom above another structure of this formula, one from the Materials Project in space group Pm-3m."]}, "run_times": {"this_property": ["Our DFT code, r²SCAN single point with electric field gradients, 2 runs (8 atoms): 12 s (2,178 k-points) and 25 s (4,620 k-points) on 16 vCPUs (AMD EPYC).", "Our DFT code, r²SCAN single point (8 atoms, 1,008 k-points): 28 s on 4 vCPUs (AMD EPYC).", "Together these used 12 vCPU-minutes."]}}